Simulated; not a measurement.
{"formula": "La2Mg3Ge6", "space_group": "Cmcm", "property": "electric field gradients and quadrupole couplings", "method": {"name": "r²SCAN", "program": "dft", "known_error": "In our tests on 74 crystals, 83 quadrupole couplings of various elements lay typically 10% from the measured ones, and within 25% four times in five, though small ones can be far off."}, "notes": ["The gradients are for atoms at rest. Vzz is the tensor's principal value of largest size. A coupling is the size of eQVzz/h, for the isotope's tabulated quadrupole moment Q (Stone, IAEA, INDC(NDS)-0833, 2021). A site's number counts its element's sites in the structure's order."], "caution": "The crystal's structure or ground state is in some doubt; see the notes after the results.", "values": {"sites": {"La1": {"Vzz_1e21_V_per_m2": 5.84, "asymmetry": 0.36, "Vzz_axis": "along b", "isotope": "139La", "quadrupole_coupling_size_MHz": 29.1, "highest_NQR_line_MHz": 6.15}, "La2": {"Vzz_1e21_V_per_m2": 5.92, "asymmetry": 0.35, "Vzz_axis": "along b", "isotope": "139La", "quadrupole_coupling_size_MHz": 29.5, "highest_NQR_line_MHz": 6.25}, "Mg1": {"Vzz_1e21_V_per_m2": 1.51, "asymmetry": 0.0, "isotope": "25Mg", "quadrupole_coupling_size_MHz": 7.26, "highest_NQR_line_MHz": 2.18}, "Mg2": {"Vzz_1e21_V_per_m2": -0.148, "asymmetry": 0.21, "isotope": "25Mg", "quadrupole_coupling_size_MHz": 0.712, "highest_NQR_line_MHz": 0.212}, "Ge1": {"Vzz_1e21_V_per_m2": 3.6, "asymmetry": 0.09, "isotope": "73Ge", "quadrupole_coupling_size_MHz": 17.1, "highest_NQR_line_MHz": 2.84}, "Ge2": {"Vzz_1e21_V_per_m2": 7.22, "asymmetry": 0.03, "isotope": "73Ge", "quadrupole_coupling_size_MHz": 34.2, "highest_NQR_line_MHz": 5.7}, "Ge3": {"Vzz_1e21_V_per_m2": -5.99, "asymmetry": 0.23, "isotope": "73Ge", "quadrupole_coupling_size_MHz": 28.4, "highest_NQR_line_MHz": 4.71}}}, "structure": {"cell": {"a": 6.23, "b": 25.317, "c": 6.23}, "sites": [["La", "4c", 0, 0.1121, 0.25], ["La", "4c", 0, 0.3876, 0.25], ["Mg", "4c", 0, 0.6753, 0.25], ["Mg", "8e", 0.247, 0, 0], ["Ge", "4c", 0, 0.5656, 0.25], ["Ge", "4c", 0, 0.9325, 0.25], ["Ge", "16h", 0.2015, 0.2037, 0.5486]], "relaxed_in": "r²SCAN", "starting_structure": "a guess, made by putting other elements into another crystal's structure, and relaxing or resizing it with learned potentials"}, "ground_state": {"method": "r²SCAN", "program": "dft", "energy_above_hull_meV_per_atom": 4, "magnetic_order": "none"}, "notes_on_the_results": {"notes": ["The remaining notes are on the crystal's structure and ground state.", "In r²SCAN, a gap as narrow as this crystal's is often half the real one, or less."]}, "run_times": {"this_property": ["r²SCAN single point with electric field gradients (22 atoms, 72 k-points): 78 s on 4 vCPUs (Intel Xeon)."]}}